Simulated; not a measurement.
{"formula": "Hf2FeRu", "space_group": "P4/mmm", "property": "magnetic ground state among collinear orders", "method": {"name": "r²SCAN", "program": "dft", "known_error": "On metals of V to Ni other than oxides and halides in our tests, it told rightly whether a magnet has a net moment or is an antiferromagnet in 82 of 96, made strong magnets' net moments 14% too large on average, and gave moments to 13 of 22 that have no magnetic order. Its competing phases and elements may have used any of our builds. Put on one zero, their energies agreed within 0.13 meV per atom in nine of ten, but about one magnetic run in fifty ended in another state."}, "notes": ["The moments are spins alone, and a site's is that within a sphere whose radius is about 0.4 of its atom's shortest bond.", "The values with spin–orbit coupling rest on a further run, with no atom moved and the spins started along c. All the others leave it out.", "r²SCAN puts the magnetic metals Cr, Fe and Co too low in energy beside many of their compounds, so one that has been made can seem unstable, most of all where that element is among its competing phases.", "Plain r²SCAN's moments in the antiferromagnetic metals that we tested were about right where the measured ones are large, but 1 to 2 μB too high where those are about 2 μB or less. Plain r²SCAN also gives moments, small or large, to many metals that have no magnetic order."], "caution": "Some of these results are doubtful; see the notes after them.", "structure": {"cell": {"a": 4.508, "c": 3.196}, "sites": [["Hf", "2e", 0, 0.5, 0.5], ["Fe", "1a", 0, 0, 0], ["Ru", "1c", 0.5, 0.5, 0]], "relaxed_in": "r²SCAN", "starting_structure": "a calculated one from the Alexandria database"}, "values": {"magnetic_order": "antiferromagnetic", "kind_of_order_is_decided_in_this_method": true, "net_moment_μB_per_formula_unit": 0.0, "site_moments_μB": {"Fe": [1.17, -1.17]}, "with_spin_orbit": {"sizes_of_spin_moments_μB": {"Fe": 1.16}}, "without_it_on_the_same_k_points": {"sizes_of_spin_moments_μB": {"Fe": 1.15}}, "list_of_orders": [{"order": "the ground state's order (spins opposed in none of the Fe–Fe pairs at 3.20 Å and all at 4.50 Å)", "energy_meV_per_magnetic_atom": -32}, {"order": "spins opposed in none of the Fe–Fe pairs at 3.20 Å and half at 4.50 Å (0.9 μB on Fe)", "energy_meV_per_magnetic_atom": -17.4}, {"order": "spins opposed in all of the Fe–Fe pairs at 3.20 Å and none at 4.50 Å", "energy_meV_per_magnetic_atom": -1.9}, {"order": "parallel spins on Fe (0.8 μB on Fe)", "energy_meV_per_magnetic_atom": 0}]}, "ground_state": {"method": "r²SCAN", "program": "dft", "energy_above_hull_meV_per_atom": 45}, "notes_on_the_results": {"notes": ["By their coarse meshes of k-points, the list's energies can be several meV off.", "Spins are parallel out to 3.20 Å, and opposed in all of the Fe–Fe pairs at 4.51 Å and in all at 5.53 Å. The spins form alternating (110) layers, 3.2 Å apart.", "This is the lowest state found from 14 collinear starts. The list's distances and energies, per Fe, are from rougher runs with fewer k-points, on the structure relaxed from parallel spins. With the two compared states relaxed and with the full k-points, this state lies 35 meV per Fe below the state whose large Fe spins are parallel. The list leaves out further states, from +2.6 up."]}}